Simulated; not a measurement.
{"formula": "MnPO3F·2H2O", "space_group": "P-1", "property": "altermagnetism and spin splitting", "method": {"name": "r²SCAN+U+rVV10 (U = 1.7 eV on Mn)", "program": "dft", "known_error": "Its classing of a given order agreed with a second analysis for all 137 antiferromagnets in our tests, so it is as sure as the calculated order and structure."}, "notes": ["The remaining notes are on the crystal's structure and ground state.", "In our tests on oxides of divalent Mn or Ni, the gap in r²SCAN with a U was mostly too narrow, by up to 1.8 eV.", "r²SCAN+U+rVV10 can choose the wrong magnetic order, or give one to a crystal that really has none."], "values": {"is_altermagnet": false, "largest_spin_moment_within_a_sphere_μB": 4.28}, "structure": {"cell": {"a": 5.436, "b": 5.663, "c": 7.891, "alpha": 80.63, "beta": 75.77, "gamma": 71.15}, "sites": [["Mn", "2i", 0.0288, 0.2987, 0.1799], ["H", "2i", 0.2223, 0.5768, 0.4689], ["H", "2i", 0.2334, 0.8397, 0.4803], ["H", "2i", 0.2843, 0.6687, 0.185], ["H", "2i", 0.4691, 0.3926, 0.1965], ["P", "2i", 0.3524, 0.0859, 0.7992], ["O", "2i", 0.1967, 0.6947, 0.5536], ["O", "2i", 0.2057, 0.316, 0.8995], ["O", "2i", 0.2549, 0.86, 0.8679], ["O", "2i", 0.2855, 0.499, 0.2343], ["O", "2i", 0.3482, 0.9725, 0.2346], ["F", "2i", 0.2793, 0.1687, 0.6117]], "relaxed_in": "r²SCAN+U+rVV10 (U = 1.7 eV on Mn)", "starting_structure": "a calculated one from the Materials Project"}, "ground_state": {"method": "r²SCAN+U+rVV10", "program": "dft", "energy_above_hull_meV_per_atom": 10, "magnetic_order": "antiferromagnetic"}, "notes_on_the_results": {"notes": ["In the calculated order, spins are parallel out to 3.35 Å, and opposed in all of the Mn–Mn pairs at 4.88 Å and in none at 5.44 Å. The real crystal's pattern can be another.", "It isn't an altermagnet, since a translation takes one spin's atoms to the other's, which makes the two spins' bands the same at every k-point. None of the orders that were searched is one."]}}